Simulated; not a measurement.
{"formula": "K2LiVAs2", "space_group": "Ibam", "property": "band gap", "method": {"name": "HSE06, without phonons or spin–orbit coupling", "program": "dft", "known_error": "In our tests on 44 magnetic insulators of 3d metals, HSE06 missed the measured gap, mostly an edge of absorption, by 0.7 eV on average, and was usually too wide."}, "notes": ["The least direct gap is taken within one spin.", "HSE06 can open a false gap in a magnetic chalcogenide, pnictide or intermetallic compound of V, Cr, Fe, Co or Ni that is really a metal, or make a real gap far too wide: in one of our tests three times the measured one.", "Coordinates of k are in the reciprocal axes of the conventional cell.", "The remaining notes are on the crystal's structure and ground state.", "r²SCAN+rVV10 can give a metal moments that are too large, or that the real one lacks, and can choose the wrong order."], "caution": "The crystal's structure or ground state is in some doubt; see the notes after the results.", "values": {"band_gap_eV": 0.73, "gap_type": "indirect", "valence_top_at": "zone-boundary point k = (0.5, 0.5, 0)", "conduction_bottom_at": "zone-boundary point k = (0, 1, 0)", "least_direct_gap_eV": 0.84, "least_direct_gap_at": "zone-boundary point k = (0.5, 0.5, 0)"}, "structure": {"cell": {"a": 6.34, "b": 14.742, "c": 6.284}, "sites": [["K", "8j", 0.224, 0.1756, 0], ["Li", "4a", 0, 0, 0.25], ["V", "4b", 0.5, 0, 0.25], ["As", "8j", 0.2256, 0.411, 0]], "relaxed_in": "r²SCAN+rVV10", "starting_structure": "a guess, made by putting other elements into another crystal's structure, and relaxing or resizing it with learned potentials"}, "ground_state": {"method": "r²SCAN+rVV10", "program": "dft", "energy_above_hull_meV_per_atom": 0, "band_gap_eV": 0.0, "magnetic_order": "ferromagnetic", "kind_of_order_is_decided_in_this_method": false}, "notes_on_the_results": {"notes": ["Both edges belong to the majority spin.", "The structure was relaxed as a metal's, since r²SCAN+rVV10 leaves it no gap.", "The remaining notes are on the crystal's structure and ground state.", "The magnetic order is undecided, since the lowest states are too close to rank with confidence."]}, "run_times": {"this_property": ["HSE06 single point with band energies, 2 runs (12 atoms, 64 k-points, spin-polarised): 37 s (bands at 5 k-points) and 2.6 min (bands at 11 k-points) on 16 vCPUs.", "HSE06 single point (12 atoms, 64 k-points, spin-polarised): 63 s on 16 vCPUs (Intel Xeon).", "Together these used 68 vCPU-minutes."]}}